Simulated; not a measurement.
{"formula": "Fe5Ni2", "space_group": "I4/mmm", "property": "electric field gradients and quadrupole couplings", "method": {"name": "r²SCAN", "program": "our DFT code", "known_error": "In our tests on 74 crystals, none a known magnet or with a U, 83 quadrupole couplings lay typically 10% from the measured ones, but small ones can be far off, and in four salts with nearly degenerate d orbitals Fe's Mössbauer splittings were mostly 1.6 to 3 times too large."}, "notes": ["The gradients are for atoms at rest. Vzz is the tensor's principal value of largest size. A coupling is the size of eQVzz/h, for the isotope's tabulated quadrupole moment Q (Stone, IAEA, INDC(NDS)-0833, 2021). A site's number counts its element's sites in the structure's order.", "The gradient at Ni is less sure than the known error says. In our repeats of gradients over 0.3 × 10²¹ V/m² that passed our other checks, our DFT code's and VASP's sizes differed by over a quarter at 17 of 48 sites of Ni and 12 of 44 of Ir, against 4% of all others.", "The gradients are those of the magnetic state, whose order, uneven filling of the orbitals or slight distortion can give a site a gradient or an asymmetry that the structure's symmetry forbids. Where it makes a site's atoms differ, the largest is given. An NQR line leaves out the hyperfine field of that order, which would split it.", "The remaining notes are on the crystal's structure and ground state.", "r²SCAN puts the magnetic metals Cr, Fe and Co too low in energy beside many of their compounds, so one that has been made can seem unstable, most of all where that element is among its competing phases.", "r²SCAN can give a metal moments that are too large, or that the real one lacks, and can choose the wrong order."], "caution": "Some of these results are doubtful; see the notes after them.", "values": {"sites": {"Fe1": {"Vzz_1e21_V_per_m2": 0.96, "asymmetry": 0.0}, "Fe2": {"Vzz_1e21_V_per_m2": 0.22, "asymmetry": 0.0}, "Fe3": {"Vzz_1e21_V_per_m2": 0.85, "asymmetry": 0.0}, "Ni": {"Vzz_1e21_V_per_m2": -5.17, "asymmetry": 0.0, "Vzz_axis": "along c", "isotope": "61Ni", "quadrupole_coupling_size_MHz": 20.2, "highest_NQR_line_MHz": 10.1}}}, "structure": {"cell": {"a": 2.844, "c": 19.848}, "sites": [["Fe", "2a", 0, 0, 0], ["Fe", "4e", 0, 0, 0.146], ["Fe", "4e", 0, 0, 0.428], ["Ni", "4e", 0, 0, 0.2872]], "relaxed_in": "r²SCAN", "starting_structure": "a calculated one from the Alexandria database"}, "ground_state": {"method": "r²SCAN", "program": "our DFT code", "energy_above_hull_meV_per_atom": 46, "magnetic_order": "ferromagnetic", "kind_of_order_is_decided_in_this_method": false}, "notes_on_the_results": {"notes": ["By Löwdin's projections, Ni's d orbitals hold 8.81 electrons, and dxy + dx²−y² − (dxz + dyz)/2 − dz² is −0.12, with z along the axis of Vzz. These counts move charge from anions to cations, so they compare only between sites with like neighbours, and to about 0.03 electron. A positive imbalance makes Vzz more positive, but uneven p orbitals, which aren't counted, often outweigh it.", "At Fe1, Fe2 and Fe3, a coarser mesh of k-points may change the gradient by up to a quarter, or by 0.04 × 10²¹ V/m² where it is small.", "The remaining notes are on the crystal's structure and ground state.", "The magnetic order is undecided, since the lowest states are too close to rank with confidence."]}, "run_times": {"this_property": ["Our DFT code, r²SCAN single point with electric field gradients, 2 runs (7 atoms, spin-polarised): 31 s (2,304 k-points) and 46 s (5,400 k-points) on 16 vCPUs (AMD EPYC).", "Our DFT code, r²SCAN single point (7 atoms, 1,152 k-points, spin-polarised): 75 s on 4 vCPUs (AMD EPYC).", "Together these used 26 vCPU-minutes."]}}